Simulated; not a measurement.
{"formula": "Eu2SI2", "space_group": "R-3m", "property": "refractive index and optical absorption", "method": {"name": "r²SCAN+rVV10 by independent particles, moved to HSE06's gap, without excitons, local fields, phonons or spin–orbit coupling", "program": "dft", "known_error": "In our test on PbTe, whose gap spin–orbit coupling nearly closes, this method falsely made it a solar cell of 28% efficiency."}, "notes": ["Spin–orbit coupling, which is left out, may change the gap and this spectrum.", "The onsets share the error of HSE06's gap. In our tests on three rock-salt chalcogenides of divalent europium, HSE06's gap was 1 to 1.5 eV narrower than the measured one, and we have no test on its other compounds.", "Coordinates of k are in the reciprocal axes of the conventional cell.", "The remaining notes are on the crystal's structure and ground state.", "r²SCAN can make the volume of a compound of divalent Eu 5% too small.", "r²SCAN puts europium's filled 4f states too high, so the real gap may be much wider than r²SCAN's.", "r²SCAN+rVV10 can choose the wrong magnetic order, or give one to a crystal that really has none."], "caution": "Some of these results are doubtful; see the notes after them.", "structure": {"cell": {"a": 4.344, "c": 31.715}, "sites": [["Eu", "6c", 0, 0, 0.3842], ["S", "3a", 0, 0, 0], ["I", "6c", 0, 0, 0.2203]], "relaxed_in": "r²SCAN+rVV10", "starting_structure": "a calculated one from the Alexandria database"}, "values": {"refractive_index_at_long_wavelengths": 2.45, "electronic_permittivity": 6.01, "refractive_index_at_589_nm": 1.97, "refractive_index_at_589_nm_by_polarisation": {"across c": 1.88, "along c": 2.35}, "birefringence_at_long_wavelengths": 0.353, "birefringence_at_589_nm": 0.463, "abbe_number": null, "onset_of_direct_absorption_at_1_per_μm_eV": 1.78, "onset_above_band_gap_eV": 0.19, "onset_of_direct_absorption_at_10_per_μm_eV": 1.78, "direct_absorption_at_589_nm_per_μm": 28, "efficiency_of_an_ideal_solar_cell_0.5_μm_thick_by_direct_absorption_percent": 23.9}, "ground_state": {"method": "r²SCAN+rVV10", "program": "dft", "energy_above_hull_meV_per_atom": 44, "magnetic_order": "ferromagnetic", "kind_of_order_is_decided_in_this_method": false}, "notes_on_the_results": {"notes": ["Spin–orbit coupling takes much of r²SCAN+rVV10's gap, so this spectrum, which lacks it, may be far from the real one.", "Every transition is moved up by 1.62 eV, which makes the least direct gap 1.78 eV, as in HSE06. The band gap in HSE06 is 1.59 eV, and without phonons nothing is absorbed between the two.", "The transition across r²SCAN+rVV10's least direct gap, at the zone-boundary point k = (0.5, 0, 0.5), is weak: its Kane energy 2|p|²/m is 0.19 eV, as a mean over polarisations (0.29 across c and 0.00 along c). No transition at that point up to 3.0 eV higher has a mean Kane energy of 1 eV. But absorption is strong just above that gap, so the transition across the least direct gap doesn't describe the edge.", "The polarisations' onsets lie close together: their spread, from where one reaches 1 per μm to where all do, is 0.05 eV.", "Up to 9 eV, the mean ε₂, smoothed by 0.1 eV, has a peak of 9.8 at 1.9 eV.", "Light of 589 nm lies above the direct gap, so the index there is the real part of a complex one, which we haven't tested and which can change fast with the wavelength. The mean index doesn't rise from 656 nm to 486, where it is 3.08 and 1.79, so it has no Abbe number.", "Sunlight (AM1.5G) offers 25.8 mA/cm² above the band gap of 1.59 eV, of which a film 500 nm thick on a mirror, with no reflection at its front, absorbs 20.2 by direct transitions. With only the radiative loss of a perfect absorber with that gap, a film's efficiency would be 23.9%. That is as uncertain as the absorption near the edge.", "The shift exceeds the gap that it corrects, so the strength of the absorption near the edge is uncertain. Where that absorption is strong, the index is uncertain too, even at long wavelengths. In a magnet one shift for all transitions is crude, and those within an ion's own shell, which colour many such crystals, are missing. Local fields would lower the index and the absorption most for light polarised perpendicular to its layers. In our tests on four layered semiconductors, that index less the one within the layers was 0.2 to 0.6 too high, so a large birefringence may be half the real one, and a small one many times too small or of the wrong sign. If p, d or f levels of I form a band edge, spin–orbit coupling mixes them, which can brighten a weak or forbidden transition, though not one that parity forbids. r²SCAN+rVV10 misplaces the f levels of Eu, so the transitions from or to them are unreliable.", "The remaining notes are on the crystal's structure and ground state.", "The magnetic order is undecided, since the lowest states are too close to rank with confidence."]}, "run_times": {"this_property": ["HSE06 single point with band energies (5 atoms, 49 k-points, bands at 4 k-points, spin-polarised): 36 s on 16 vCPUs (Intel Xeon).", "r²SCAN+rVV10 single point with independent-particle optics (5 atoms, 722 k-points, 361-point k-mesh for the optics, 99 bands, k·p interpolation between the k-points, spin-polarised): 30 s on 16 vCPUs (Intel Xeon).", "r²SCAN+rVV10 single point with independent-particle optics (5 atoms, 722 k-points, 1 k-point for the optics, 32 empty bands, spin-polarised): 48 s on 16 vCPUs (Intel Xeon).", "Together these used 30 vCPU-minutes."]}}